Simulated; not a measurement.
{"formula": "Tm2S3", "space_group": "P2_1/m", "property": "electric field gradients and quadrupole couplings", "method": {"name": "r²SCAN", "program": "our DFT code", "known_error": "In our tests on 74 crystals, 83 quadrupole couplings of various elements lay typically 10% from the measured ones, and within 25% four times in five, though small ones can be far off."}, "notes": ["The gradients are for atoms at rest. Vzz is the tensor's principal value of largest size. A coupling is the size of eQVzz/h, for the isotope's tabulated quadrupole moment Q (Stone, IAEA, INDC(NDS)-0833, 2021). A site's number counts its element's sites in the structure's order.", "Any hyperfine field from the 4f moments of Tm is left out.", "The remaining notes are on the crystal's structure and ground state.", "A real form can lie above another if it is made at high pressure or temperature. DFT can also misrank two forms, as r²SCAN puts rutile above anatase, and hcp Co above bcc.", "Tm is calculated as trivalent, with its 4f electrons held in the core, so their moment and levels are left out. Its PAW file is pslibrary's, regenerated with an added f projector that was set by agreement with VASP.", "Tm's empty 4f level may really lie below the conduction band, and narrow the gap.", "The gap in r²SCAN is typically 20 to 30% too narrow, by our tests."], "caution": "Some of these results are doubtful; see the notes after them.", "structure": {"cell": {"a": 10.863, "b": 3.871, "c": 11.111, "beta": 108.89}, "sites": [["Tm", "2e", 0.0436, 0.25, 0.1903], ["Tm", "2e", 0.161, 0.25, 0.5835], ["Tm", "2e", 0.4325, 0.25, 0.3318], ["Tm", "2e", 0.6827, 0.25, 0.0031], ["S", "2e", 0.1103, 0.25, 0.9626], ["S", "2e", 0.3976, 0.25, 0.5633], ["S", "2e", 0.477, 0.25, 0.1133], ["S", "2e", 0.7455, 0.25, 0.7766], ["S", "2e", 0.8084, 0.25, 0.2507], ["S", "2e", 0.919, 0.25, 0.5983]], "relaxed_in": "r²SCAN", "starting_structure": "a measured one from the Crystallography Open Database"}, "values": {"sites": {"Tm1": {"Vzz_1e21_V_per_m2": null}, "Tm2": {"Vzz_1e21_V_per_m2": null}, "Tm3": {"Vzz_1e21_V_per_m2": null}, "Tm4": {"Vzz_1e21_V_per_m2": null}, "S1": {"Vzz_1e21_V_per_m2": -2.77, "asymmetry": 0.16, "Vzz_axis": "towards a neighbouring Tm", "isotope": "33S", "quadrupole_coupling_size_MHz": 4.65, "highest_NQR_line_MHz": 2.34}, "S2": {"Vzz_1e21_V_per_m2": 0.9, "asymmetry": 0.39, "Vzz_axis": "at 47° to its shortest bond (to Tm)", "isotope": "33S", "quadrupole_coupling_size_MHz": 1.52, "highest_NQR_line_MHz": 0.777}, "S3": {"Vzz_1e21_V_per_m2": 1.4, "asymmetry": 0.39, "Vzz_axis": "at 81° to its shortest bond (to Tm)", "isotope": "33S", "quadrupole_coupling_size_MHz": 2.35, "highest_NQR_line_MHz": 1.2}, "S4": {"Vzz_1e21_V_per_m2": -2.74, "asymmetry": 0.35, "Vzz_axis": "along c", "isotope": "33S", "quadrupole_coupling_size_MHz": 4.6, "highest_NQR_line_MHz": 2.35}, "S5": {"Vzz_1e21_V_per_m2": 1.87, "asymmetry": 0.78, "Vzz_axis": "at 60° to its shortest bond (to Tm)", "isotope": "33S", "quadrupole_coupling_size_MHz": 3.14, "highest_NQR_line_MHz": 1.72}, "S6": {"Vzz_1e21_V_per_m2": -3.74, "asymmetry": 0.05, "Vzz_axis": "towards a neighbouring Tm", "isotope": "33S", "quadrupole_coupling_size_MHz": 6.27, "highest_NQR_line_MHz": 3.14}}}, "ground_state": {"method": "r²SCAN", "program": "our DFT code", "energy_above_hull_meV_per_atom": 20, "magnetic_order_without_4f_moments": "none"}, "notes_on_the_results": {"notes": ["In 10²¹ V/m², Vzz comes out as +3.38 (asymmetry 0.86) at Tm1, +5.54 (asymmetry 0.69) at Tm2, −6.07 (asymmetry 0.72) at Tm3 and −10.5 (asymmetry 0.12) at Tm4. That isn't given as a value, since the 4f electrons are frozen as a round shell, which leaves out their own gradient.", "By Löwdin's projections, S1's p orbital along the axis of Vzz holds 1.63 electrons, and the two across it 1.57 each on average; S4's p orbital along the axis of Vzz holds 1.63 electrons, and the two across it 1.58 each on average; S6's p orbital along the axis of Vzz holds 1.64 electrons, and the two across it 1.58 each on average. These counts move charge from anions to cations, so they compare only between sites with like neighbours, and to about 0.03 electron. In our tests an imbalance of under 0.2 electron followed the gradient poorly.", "Where the asymmetry is near 1, Vzz's sign and axis say little.", "The remaining notes are on the crystal's structure and ground state.", "The crystal lies 20 meV per atom above another structure of this formula, a measured one (COD 1537163) in space group Ia-3."]}, "run_times": {"this_property": ["Our DFT code, r²SCAN single point with electric field gradients (20 atoms, 90 k-points): 8 s on 16 vCPUs (AMD EPYC).", "Our DFT code, r²SCAN single point (20 atoms, 90 k-points): 13 s on 16 vCPUs (AMD EPYC).", "Together these used 5.6 vCPU-minutes."]}}